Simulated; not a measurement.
{"formula": "MnPd4", "space_group": "I4/m", "property": "altermagnetism and spin splitting", "method": {"name": "r²SCAN", "program": "dft", "known_error": "Its classing of a given order agreed with a second analysis for all 137 antiferromagnets in our tests, so it is as sure as the calculated order and structure."}, "notes": ["The remaining notes are on the crystal's structure and ground state.", "A non-collinear magnetic order, of which none was calculated, may be lower.", "r²SCAN can give a metal moments that are too large, or that the real one lacks, and can choose the wrong order."], "values": {"is_altermagnet": false, "largest_spin_moment_within_a_sphere_μB": 4.21}, "structure": {"cell": {"a": 6.155, "c": 3.932}, "sites": [["Mn", "2a", 0, 0, 0], ["Pd", "8h", 0.2009, 0.3987, 0]], "relaxed_in": "r²SCAN", "starting_structure": "a calculated one, made by putting other elements into a structure from the Materials Project or the Crystallography Open Database and relaxing it with the learned potential PET-OMat"}, "ground_state": {"method": "r²SCAN", "program": "dft", "energy_above_hull_meV_per_atom": 9, "magnetic_order": "antiferromagnetic"}, "notes_on_the_results": {"notes": ["In the calculated order, spins are parallel out to 3.93 Å, and opposed in all of the Mn–Mn pairs at 4.78 Å and in none at 6.16 Å. The real crystal's pattern can be another.", "It isn't an altermagnet, since a translation takes one spin's atoms to the other's, which makes the two spins' bands the same at every k-point. None of the orders that were searched is one."]}}